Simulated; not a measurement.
{"material": "monolayer GeS on NbSe₂", "family": "contacts to monolayer semiconductors", "design": {"channel": "GeS", "contact": "NbSe2", "face": null}, "system": "monolayer GeS on NbSe₂", "channel": "GeS", "contact": "NbSe₂", "contact_structure": "2H", "contact_face": "(0001)", "method": "One unstrained sheet on a slab of the contact, relaxed in r²SCAN+rVV10 by our DFT code, with 0.1 eV of Gaussian smearing, from a structure that the learned potential PET-MAD had chosen and relaxed. The free sheet's HSE06 band edges, with spin–orbit shifts from r²SCAN in VASP, are placed by the electrostatic potential at the sheet's innermost atoms. The values are the cells' weighted mean.", "check_against_measurements": {"summary": "Against published spectra of 18 monolayers on clean conductors (such as those of Bruix et al.), hole barriers were 0.20 eV off (root mean square, and 0.64 at worst), and the change from one channel to another 0.13 eV off, while three monolayer transistors' electron barriers (Xing et al. and Liu et al.) were 0.16 to 0.63 eV under the calculated ones. The change from one contact to another is much less sure: in those spectra it was 0.23 eV off, no better than predicting no change (0.20), and in devices, mostly of thicker flakes that were calculated as one sheet, it was 0.34 eV off against 0.42, a gain that rests on one laboratory's series, with only 5 of 14 large calculated changes measured at half their size or more. One more measured contact gave no result, as its relaxation didn't settle. A later comparison, with one spectrum each of MoSSe, WSSe, PtTe₂, phosphorene, arsenene and PbI₂ (such as that of Sakano et al.), was worse: their hole barriers were 0.38 eV off (0.73 for phosphorene), and a change of channel 0.41 eV, against 0.73 for predicting none. Beyond those, only the dichalcogenides of Mo and W, PtSe₂, InSe and GaSe were compared. The other properties, the metallic compounds and most of the other contacts weren't.", "properties": {"electron barrier": {"bar": "missed, with an error of 0.23 eV in a change of contact in spectra, against 0.20 for predicting no change, though it met the bar in devices and, over all the spectra, for a change of channel", "least_change_taken_as_resolved": "0.45 eV"}, "hole barrier": {"bar": "missed, with an error of 0.23 eV in a change of contact in spectra, against 0.20 for predicting no change, though it met the bar in devices and, over all the spectra, for a change of channel", "least_change_taken_as_resolved": "0.45 eV"}}, "failed": {"a barrier's change between two contacts, against spectra": "an error in a change of 0.23 eV, against a bar of 0.40 and 0.20 for predicting no change, though it beat that against devices"}}, "limits": "This is an ideal, clean and static contact to an undoped sheet, unlike a metal that is evaporated straight onto one. The free sheet's edges are moved rigidly, which leaves out the contact's screening of the gap and the mixing of their states. Barriers read from transistors can be far lower. Only pure Fe, Co and Ni have spin, and no charge density wave is looked for, though a contact's free top layer can relax into one. The sheet can shift one thin slab's work function by up to about 0.3 eV.", "definitions": "The electron barrier is the sheet's conduction edge less the Fermi level, and the hole barrier the Fermi level less its valence edge. The spacing is between the two facing planes of atoms. The work of separation parts the two without letting either relax.", "free_sheet": {"structure": "puckered", "lattice_A": [3.532, 4.607], "ionisation_energy_eV": 5.555, "electron_affinity_eV": 3.155}, "values": {"electron_barrier_eV": 2.134, "hole_barrier_eV": 0.265, "work_function_of_slab_underside_eV": 5.748, "vacuum_level_change_on_adding_sheet_eV": -0.42, "rigid_work_of_separation_J_per_m2": 0.327, "spacing_between_outer_planes_A": 3.17}, "cells": [{"contact_thickness": "2 layers", "contact_strains": [0.0324, -0.0359], "area_A2": 113.91, "weight": 1, "values": {"electron_barrier_eV": 2.134, "hole_barrier_eV": 0.265, "work_function_of_slab_underside_eV": 5.748, "vacuum_level_change_on_adding_sheet_eV": -0.42, "rigid_work_of_separation_J_per_m2": 0.327, "spacing_between_outer_planes_A": 3.17}, "largest_force_eV_per_A": 0.023, "structure_from_learned_potential": {"cell_A": [[3.532, 4.607, 0.0], [-14.13, 13.82, 0.0], [0.0, 0.0, 29.643]], "symbols": ["Ge", "Ge", "S", "S", "Ge", "Ge", "S", "S", "Ge", "Ge", "S", "S", "Ge", "Ge", "S", "S", "Ge", "Ge", "S", "S", "Ge", "Ge", "S", "S", "Ge", "Ge", "S", "S", "Se", "Se", "Se", "Se", "Se", "Se", "Se", "Se", "Se", "Se", "Se", "Nb", "Nb", "Nb", "Nb", "Nb", "Nb", "Nb", "Nb", "Nb", "Nb", "Nb", "Se", "Se", "Se", "Se", "Se", "Se", "Se", "Se", "Se", "Se", "Se", "Se", "Se", "Se", "Se", "Se", "Se", "Se", "Se", "Se", "Se", "Se", "Nb", "Nb", "Nb", "Nb", "Nb", "Nb", "Nb", "Nb", "Nb", "Nb", "Nb", "Se", "Se", "Se", "Se", "Se", "Se", "Se", "Se", "Se", "Se", "Se"], "positions_A": [[-17.413, 25.923, 19.946], [-15.636, 28.244, 22.623], [-17.415, 26.666, 22.266], [-15.633, 28.904, 20.327], [-13.851, 21.377, 19.987], [-12.097, 23.719, 22.643], [-13.854, 22.1, 22.322], [-12.069, 24.35, 20.321], [-13.862, 25.93, 19.951], [-12.117, 28.281, 22.603], [-13.865, 26.649, 22.272], [-12.105, 28.932, 20.289], [-10.34, 16.738, 19.934], [-8.571, 19.07, 22.616], [-10.327, 17.463, 22.267], [-8.583, 19.754, 20.314], [-10.324, 21.405, 20.067], [-8.531, 23.696, 22.642], [-10.319, 22.107, 22.392], [-8.556, 24.382, 20.33], [-6.752, 12.139, 19.948], [-5.023, 14.484, 22.58], [-6.786, 12.886, 22.26], [-5.024, 15.184, 20.272], [-6.796, 16.791, 19.949], [-5.025, 19.096, 22.579], [-6.79, 17.488, 22.288], [-5.02, 19.757, 20.268], [0.716, 6.646, 16.768], [0.396, 3.298, 16.758], [0.08, -0.037, 16.769], [-2.161, 8.747, 16.776], [-2.496, 5.398, 16.774], [-5.052, 10.85, 16.769], [-5.374, 7.488, 16.771], [-7.956, 12.934, 16.784], [-8.258, 9.579, 16.774], [-10.836, 15.043, 16.783], [-11.164, 11.676, 16.778], [-1.297, 6.956, 15.106], [-1.621, 3.602, 15.107], [1.614, 4.85, 15.103], [-4.166, 9.04, 15.113], [-4.49, 5.691, 15.104], [-7.066, 11.146, 15.114], [-7.384, 7.792, 15.103], [-9.96, 13.234, 15.124], [-6.734, 14.481, 15.121], [-12.836, 15.325, 15.102], [-9.641, 16.593, 15.109], [0.717, 6.653, 13.448], [0.397, 3.303, 13.447], [0.085, -0.043, 13.437], [-2.169, 8.752, 13.441], [-2.49, 5.401, 13.439], [-5.056, 10.844, 13.451], [-5.374, 7.495, 13.447], [-7.951, 12.941, 13.456], [-8.267, 9.594, 13.446], [-10.829, 15.031, 13.447], [-11.154, 11.678, 13.461], [-0.535, 5.165, 10.332], [-0.856, 1.815, 10.332], [2.355, 3.071, 10.332], [-3.425, 7.259, 10.332], [-3.747, 3.909, 10.332], [-6.316, 9.353, 10.332], [-3.104, 10.609, 10.332], [-9.206, 11.447, 10.332], [-5.994, 12.703, 10.332], [-12.096, 13.541, 10.332], [-8.885, 14.797, 10.332], [-1.392, 6.98, 8.674], [-1.713, 3.63, 8.674], [1.499, 4.886, 8.674], [-4.282, 9.074, 8.674], [-4.603, 5.724, 8.674], [-7.172, 11.168, 8.674], [-7.493, 7.817, 8.674], [-10.062, 13.262, 8.674], [-6.851, 14.518, 8.674], [-12.952, 15.356, 8.674], [-9.741, 16.612, 8.674], [-0.535, 5.165, 7.0], [-0.856, 1.815, 7.0], [2.355, 3.071, 7.0], [-3.425, 7.259, 7.0], [-3.747, 3.909, 7.0], [-6.316, 9.353, 7.0], [-3.104, 10.609, 7.0], [-9.206, 11.447, 7.0], [-5.994, 12.703, 7.0], [-12.096, 13.541, 7.0], [-8.885, 14.797, 7.0]]}, "structure_after_dft": {"cell_A": [[3.532, 4.607, 0.0], [-14.13, 13.82, 0.0], [0.0, 0.0, 29.643]], "symbols": ["Ge", "Ge", "S", "S", "Ge", "Ge", "S", "S", "Ge", "Ge", "S", "S", "Ge", "Ge", "S", "S", "Ge", "Ge", "S", "S", "Ge", "Ge", "S", "S", "Ge", "Ge", "S", "S", "Se", "Se", "Se", "Se", "Se", "Se", "Se", "Se", "Se", "Se", "Se", "Nb", "Nb", "Nb", "Nb", "Nb", "Nb", "Nb", "Nb", "Nb", "Nb", "Nb", "Se", "Se", "Se", "Se", "Se", "Se", "Se", "Se", "Se", "Se", "Se", "Se", "Se", "Se", "Se", "Se", "Se", "Se", "Se", "Se", "Se", "Se", "Nb", "Nb", "Nb", "Nb", "Nb", "Nb", "Nb", "Nb", "Nb", "Nb", "Nb", "Se", "Se", "Se", "Se", "Se", "Se", "Se", "Se", "Se", "Se", "Se"], "positions_A": [[-17.431, 25.93, 19.93], [-15.636, 28.22, 22.581], [-17.417, 26.644, 22.247], [-15.634, 28.9, 20.287], [-13.867, 21.395, 19.938], [-12.096, 23.705, 22.57], [-13.855, 22.094, 22.266], [-12.075, 24.365, 20.247], [-13.88, 25.931, 19.907], [-12.123, 28.269, 22.533], [-13.864, 26.631, 22.229], [-12.117, 28.933, 20.216], [-10.334, 16.735, 19.884], [-8.575, 19.075, 22.539], [-10.331, 17.462, 22.204], [-8.582, 19.754, 20.227], [-10.334, 21.395, 20.002], [-8.544, 23.685, 22.542], [-10.328, 22.088, 22.321], [-8.57, 24.381, 20.229], [-6.746, 12.133, 19.924], [-5.017, 14.468, 22.544], [-6.784, 12.88, 22.227], [-5.02, 15.188, 20.237], [-6.778, 16.809, 19.941], [-5.013, 19.101, 22.51], [-6.788, 17.491, 22.263], [-5.007, 19.765, 20.192], [0.737, 6.745, 16.772], [0.441, 3.409, 16.713], [0.097, 0.057, 16.778], [-2.142, 8.856, 16.785], [-2.465, 5.502, 16.759], [-5.034, 10.961, 16.761], [-5.342, 7.6, 16.768], [-7.943, 13.045, 16.749], [-8.244, 9.667, 16.786], [-10.803, 15.143, 16.737], [-11.155, 11.773, 16.775], [-1.258, 7.092, 15.103], [-1.596, 3.672, 15.095], [1.659, 4.998, 15.078], [-4.156, 9.163, 15.103], [-4.472, 5.774, 15.099], [-7.072, 11.221, 15.104], [-7.33, 7.891, 15.092], [-9.97, 13.302, 15.089], [-6.686, 14.615, 15.108], [-12.841, 15.381, 15.082], [-9.583, 16.735, 15.084], [0.731, 6.758, 13.42], [0.429, 3.411, 13.446], [0.096, 0.049, 13.395], [-2.149, 8.854, 13.429], [-2.46, 5.507, 13.454], [-5.038, 10.952, 13.449], [-5.343, 7.598, 13.438], [-7.922, 13.043, 13.462], [-8.249, 9.68, 13.428], [-10.804, 15.139, 13.449], [-11.14, 11.764, 13.415], [-0.535, 5.165, 10.395], [-0.856, 1.815, 10.395], [2.355, 3.071, 10.395], [-3.425, 7.259, 10.395], [-3.747, 3.909, 10.395], [-6.316, 9.353, 10.395], [-3.104, 10.609, 10.395], [-9.206, 11.447, 10.395], [-5.994, 12.703, 10.395], [-12.096, 13.541, 10.395], [-8.885, 14.797, 10.395], [-1.392, 6.98, 8.736], [-1.713, 3.63, 8.736], [1.499, 4.886, 8.736], [-4.282, 9.074, 8.736], [-4.603, 5.724, 8.736], [-7.172, 11.168, 8.736], [-7.493, 7.817, 8.736], [-10.062, 13.262, 8.736], [-6.851, 14.518, 8.736], [-12.952, 15.356, 8.736], [-9.741, 16.612, 8.736], [-0.535, 5.165, 7.062], [-0.856, 1.815, 7.062], [2.355, 3.071, 7.062], [-3.425, 7.259, 7.062], [-3.747, 3.909, 7.062], [-6.316, 9.353, 7.062], [-3.104, 10.609, 7.062], [-9.206, 11.447, 7.062], [-5.994, 12.703, 7.062], [-12.096, 13.541, 7.062], [-8.885, 14.797, 7.062]]}}], "notes_on_the_results": {"notes": ["in the slab's own method the sheet's valence edge lies at −0.04 eV from the Fermi level, so with 0.1 eV of smearing holes enter that band and hold the Fermi level there; the hole barrier uses HSE06's edge with its spin–orbit shift, which lies at −0.22 eV from that one"]}, "run_times": ["starting structure from the learned potential PET-MAD (94 atoms): 47 s on 16 vCPUs (AMD EPYC).", "r²SCAN+rVV10 relaxation in our DFT code (94 atoms): 2,850 s on 16 vCPUs (AMD EPYC).", "r²SCAN+rVV10 single point in our DFT code (94 atoms): 101 s on 60 vCPUs (Intel Xeon).", "r²SCAN+rVV10 single points on the whole and its two parts in our DFT code (94 atoms): 272 s on 16 vCPUs (AMD EPYC)."]}